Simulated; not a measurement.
{"formula": "ZnO", "space_group": "P6_3mc", "property": "the elastic constants, and the bulk, shear and Young's moduli", "method": {"name": "small strains, starting from the crystal as relaxed in r²SCAN+rVV10", "program": "our DFT code", "run_in": "r²SCAN+rVV10", "as_run": ["Our DFT code strained the relaxed crystal, in r²SCAN+rVV10."], "in_general": "The cell is strained slightly along each independent direction, its atoms are relaxed, and the elastic constants are read from the stresses, in the ground state's own method and magnetic order. The moduli are Hill's means for a dense polycrystal at 0 K. They say how a perfect crystal gives at first, and nothing of when it yields or breaks. Our DFT code, VASP or ABINIT gives the forces and stresses, and our own scripts fit the constants to them. Outside our DFT code they also relax the atoms, and they correct VASP's stress for its cutoff."}, "notes": ["Our DFT code strained the relaxed crystal, in r²SCAN+rVV10."], "structure": {"cell": {"a": 3.226, "c": 5.194}, "sites": [["Zn", "2b", "1/3", "2/3", 0], ["O", "2b", "1/3", "2/3", 0.3799]], "relaxed_in": "r²SCAN+rVV10", "starting_structure": "a measured one from the Crystallography Open Database"}, "values": {"bulk_modulus_in_GPa": 154, "shear_modulus_in_GPa": 40, "Young's_modulus_in_GPa": 111}, "notes_on_the_results": {"notes": ["Elastic constants in GPa (atoms relaxed under strains of about 1%, x along a and y in the plane of a and b): C₁₁ = 211, C₁₂ = 134, C₁₃ = 119, C₃₃ = 222, C₄₄ = 36.4.", "A polycrystal, by Hill's mean: bulk modulus 154 GPa, shear modulus 40.1 GPa, Young's modulus 111 GPa, Poisson's ratio 0.38."]}, "run_times": {"this_calculation": ["Our DFT code, r²SCAN+rVV10 relaxation in a fixed cell for the elastic constants, 4 runs (4 atoms, 486 k-points, 4 steps): 20 to 43 s each on 4 vCPUs (Intel Xeon), summing to 2.1 min."]}}